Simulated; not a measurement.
{"material": "Hf₅Ga₃ on 3C-SiC(110)", "family": "contacts to silicon carbide", "design": {"semiconductor": "3C-SiC", "face": "(110)", "contact": "Hf5Ga3"}, "name": "Hf₅Ga₃ on 3C-SiC(110)", "semiconductor": "3C-SiC", "semiconductor_face": "(110)", "contact": "Hf5Ga3", "contact_structure": "relaxed from COD 1523286", "contact_space_group": "P6_3/mcm", "spin": "none, so any magnetic order is left out", "terminating_element": null, "segregated_element": null, "method": "Periodic cells of alternating semiconductor and contact, each with two interfaces and its own orientation of the contact, which takes the strain. The learned potential PET-MAD chose each cell's endings and arrangement. Our DFT code then relaxed all but the semiconductor's middle in r²SCAN (PAW, 480 eV). A barrier joins r²SCAN's Fermi level to the bulk's HSE06 band edges through the electrostatic potential in that middle, with spin–orbit coupling in the valence edge. It and the interface energy are means of the cell's two interfaces. The interface energy is against the bulk semiconductor and the strained contact, whose strain energy is the learned potential's, at the chemical potentials given, which are in the middle of any range that is left free, and against the pure element for any added atoms. That with no reservoir has each cell at the potentials that favour it least, of those that the two crystals allow. A relaxation has settled once its forces are under 0.12 eV/Å and the next step promises under 0.03 eV, or once they are under 0.35 eV/Å and two steps have gained under 0.03 eV.", "check_against_measurements": {"summary": "This method failed its comparison with measurements on such contacts. Against 8 published barriers of cleanly laid or reacted contacts on bare 6H-SiC, it was 0.39 eV off (root mean square), and 0.18 eV too high on average. Seven more, on oxygen-covered 3C-SiC, were 0.71 eV too low. Over all 15, the difference between two contacts was 0.51 eV off, which is worse than the 0.41 eV of predicting none, and had the right sign in only 12 of 23 pairs that differ by 0.2 eV or more. Most compounds, and interface energies, are unchecked. The calculated gaps are 0.11 to 0.14 eV under the measured ones in Hara's thesis (Kyoto University). So these values are this method's, and aren't known to be a real contact's.", "properties": {}}, "notes": ["with one cell, the barrier is that of the arrangement found, and another search could give a different one", "every interface is clean and at 0 K; the search lets the outer 3 to 4 Å of each crystal mix, which for a reactive metal can take up most or all of the contact, as that may be only 11 Å thick", "the search is short and can miss the lowest arrangement, and the barriers have no image lowering or band bending", "the k-mesh is shifted to leave out the zone's centre, so states at a band's very edge aren't sampled; a negative barrier means that the Fermi level lies in the band, and its size is rough", "VASP supplied the band edges' small steps from the k-mesh to the true extrema, and the spin–orbit shift"], "electron_barrier_eV": 0.42, "hole_barrier_eV": 1.8, "hse06_band_gap_eV": 2.22, "interface_energy_J_per_m2": 1.81, "interface_energy_with_no_reservoir_J_per_m2": 1.87, "values_are": "means over the cells", "cells_without_a_result": 0, "barrier_standard_error_eV": 0.27, "barrier_standard_error_is": "from the 0.27 eV by which such a contact's cells usually scatter", "chemical_potentials_against_the_elements_eV": {"Si": -0.36, "C": -0.36, "Hf": -0.41, "Ga": -0.68}, "cells": [{"contact_face": "(10-10)", "contact_strains_percent": [-5.3, -6.1], "area_angstrom2": 40.2, "formula": "C39Ga14Hf24Si39", "electron_barrier_eV": 0.42, "hole_barrier_eV": 1.8, "interface_energy_J_per_m2": 1.81, "rough_electron_barriers_at_the_semiconductors_upper_and_lower_faces_from_the_field_in_its_middle_eV": [0.58, 0.26], "k_mesh": [6, 4, 1], "largest_force_eV_per_angstrom": 0.084, "relaxation_settled": true, "thickest_mixed_layer_angstrom": 0.0, "contact_atoms": 38, "contact_atoms_over_3.6_angstrom_from_the_semiconductors": 26, "structure_from_the_learned_potential": {"lattice_angstrom": [[3.079, 4.354, 0.0], [-6.157, 4.354, 0.0], [-1.545, 1.837, 37.055]], "species": ["Hf", "Ga", "Ga", "Hf", "Hf", "Hf", "Hf", "Hf", "Ga", "Ga", "C", "C", "C", "Si", "Si", "Si", "C", "Si", "Si", "Si", "C", "C", "Si", "C", "Si", "C", "Si", "C", "Si", "C", "Si", "C", "Si", "C", "Si", "C", "Si", "C", "Si", "C", "Si", "C", "Si", "C", "Si", "C", "Si", "C", "Si", "C", "Si", "C", "Si", "C", "Si", "C", "Si", "C", "Si", "C", "Si", "C", "Si", "C", "Si", "C", "Si", "C", "Si", "C", "Si", "Si", "Si", "C", "C", "C", "C", "C", "Si", "C", "Si", "Si", "Si", "Si", "C", "C", "Si", "C", "Hf", "Hf", "Hf", "Hf", "Ga", "Ga", "Ga", "Ga", "Hf", "Hf", "Hf", "Hf", "Ga", "Ga", "Hf", "Hf", "Hf", "Hf", "Hf", "Hf", "Ga", "Ga", "Ga", "Ga", "Hf", "Hf", "Hf", "Hf"], "cartesian_positions_angstrom": [[2.083, 4.583, -12.792], [-1.546, 7.469, -12.796], [-4.541, 5.889, -12.797], [-2.004, 4.395, -12.758], [0.052, 6.352, -10.891], [0.101, 2.772, -10.819], [-3.077, 6.715, -10.675], [-4.524, 4.463, -10.25], [2.006, 4.746, -10.109], [-1.825, 4.467, -10.05], [-3.079, 3.263, -8.516], [-3.04, 7.679, -8.49], [-0.045, 3.274, -8.447], [1.526, 2.274, -8.43], [-1.533, 2.19, -8.397], [-1.529, 6.544, -8.402], [-4.605, 5.447, -6.941], [-3.081, 4.348, -6.957], [-0.009, 4.341, -6.943], [0.014, 0.012, -6.941], [1.532, 5.415, -6.908], [-1.545, 5.427, -6.907], [-1.542, 6.532, -5.375], [-3.081, 3.266, -5.407], [-4.614, 6.535, -5.383], [-3.074, 7.624, -5.402], [-1.54, 2.174, -5.378], [-0.002, 3.26, -5.394], [-3.079, 4.354, -3.848], [-1.539, 5.442, -3.848], [-6.157, 4.354, -3.848], [-4.618, 5.442, -3.848], [0.0, 4.354, -3.848], [-1.539, 1.088, -3.848], [-1.539, 6.531, -2.309], [-3.079, 3.265, -2.309], [-4.618, 6.531, -2.309], [-3.079, 7.619, -2.309], [-1.539, 2.177, -2.309], [0.0, 3.265, -2.309], [-3.079, 4.354, -0.77], [-1.539, 5.442, -0.77], [-6.157, 4.354, -0.77], [-4.618, 5.442, -0.77], [0.0, 4.354, -0.77], [-1.539, 1.088, -0.77], [-1.539, 6.531, 0.77], [-3.079, 3.265, 0.77], [-4.618, 6.531, 0.77], [-3.079, 7.619, 0.77], [-1.539, 2.177, 0.77], [0.0, 3.265, 0.77], [-3.079, 4.354, 2.309], [-1.539, 5.442, 2.309], [-6.157, 4.354, 2.309], [-4.618, 5.442, 2.309], [0.0, 4.354, 2.309], [-1.539, 1.088, 2.309], [-1.539, 6.531, 3.848], [-3.079, 3.265, 3.848], [-4.618, 6.531, 3.848], [-3.079, 7.619, 3.848], [-1.539, 2.177, 3.848], [0.0, 3.265, 3.848], [-3.079, 4.355, 5.382], [-1.538, 5.437, 5.379], [-6.158, 4.353, 5.391], [-4.619, 5.443, 5.39], [0.0, 4.348, 5.4], [-1.541, 1.087, 5.396], [-1.535, 6.537, 6.897], [1.54, 2.178, 6.927], [-1.544, 2.175, 6.935], [-3.078, 3.266, 6.924], [-3.079, 7.619, 6.936], [-0.0, 3.258, 6.962], [-1.521, 5.406, 8.41], [-4.625, 5.427, 8.454], [-3.083, 4.35, 8.465], [-1.549, 1.082, 8.481], [-0.011, -0.006, 8.5], [0.016, 4.316, 8.531], [-1.534, 6.564, 9.858], [-4.592, 6.461, 10.029], [-3.092, 7.622, 10.019], [-3.062, 3.341, 10.028], [-1.582, 2.146, 10.06], [-0.007, 3.276, 10.136], [-1.547, 4.504, 11.639], [-4.594, 3.772, 11.822], [1.643, 4.163, 11.858], [0.027, 2.029, 12.3], [-2.688, 2.051, 12.835], [-3.405, 6.163, 12.846], [-0.267, 4.013, 14.172], [-5.767, 4.376, 14.232], [-3.005, 4.134, 14.623], [-1.508, 6.348, 14.863], [1.559, 2.492, 15.353], [-1.46, 1.5, 15.381], [-3.129, 2.746, 17.099], [-2.962, 5.57, 17.091], [-0.51, 4.094, 17.064], [-5.574, 4.226, 17.081], [-1.5, 1.478, 18.857], [1.562, 2.488, 18.851], [-1.513, 6.337, 19.347], [-3.047, 4.159, 19.528], [-0.34, 3.961, 19.922], [-5.751, 4.362, 19.93], [-2.676, 2.18, 21.425], [-3.428, 6.135, 21.432], [0.025, 1.989, 21.82], [1.573, 4.158, 22.039], [-1.522, 4.665, 22.5], [-4.574, 3.654, 22.504]]}, "structure_relaxed_in_r2scan": {"lattice_angstrom": [[3.079, 4.354, 0.0], [-6.157, 4.354, 0.0], [-1.537, 1.902, 37.021]], "species": ["Hf", "Ga", "Ga", "Hf", "Hf", "Hf", "Hf", "Hf", "Ga", "Ga", "C", "C", "C", "Si", "Si", "Si", "C", "Si", "Si", "Si", "C", "C", "Si", "C", "Si", "C", "Si", "C", "Si", "C", "Si", "C", "Si", "C", "Si", "C", "Si", "C", "Si", "C", "Si", "C", "Si", "C", "Si", "C", "Si", "C", "Si", "C", "Si", "C", "Si", "C", "Si", "C", "Si", "C", "Si", "C", "Si", "C", "Si", "C", "Si", "C", "Si", "C", "Si", "C", "Si", "Si", "Si", "C", "C", "C", "C", "C", "Si", "C", "Si", "Si", "Si", "Si", "C", "C", "Si", "C", "Hf", "Hf", "Hf", "Hf", "Ga", "Ga", "Ga", "Ga", "Hf", "Hf", "Hf", "Hf", "Ga", "Ga", "Hf", "Hf", "Hf", "Hf", "Hf", "Hf", "Ga", "Ga", "Ga", "Ga", "Hf", "Hf", "Hf", "Hf"], "cartesian_positions_angstrom": [[2.127, 4.538, -12.758], [-1.559, 7.367, -12.766], [-4.518, 5.88, -12.764], [-2.048, 4.327, -12.72], [0.018, 6.274, -10.823], [0.087, 2.752, -10.769], [-3.064, 6.66, -10.638], [-4.537, 4.416, -10.289], [2.033, 4.699, -10.058], [-1.882, 4.396, -10.02], [-3.067, 3.269, -8.511], [-3.054, 7.685, -8.494], [-0.019, 3.271, -8.451], [1.53, 2.223, -8.441], [-1.528, 2.189, -8.398], [-1.524, 6.541, -8.441], [-4.61, 5.437, -6.924], [-3.077, 4.357, -6.948], [-0.004, 4.345, -6.946], [0.01, 0.008, -6.936], [1.538, 5.422, -6.903], [-1.542, 5.44, -6.918], [-1.54, 6.535, -5.382], [-3.077, 3.267, -5.401], [-4.617, 6.537, -5.384], [-3.077, 7.623, -5.395], [-1.538, 2.179, -5.378], [-0.002, 3.267, -5.392], [-3.079, 4.354, -3.848], [-1.539, 5.442, -3.848], [-6.157, 4.354, -3.848], [-4.618, 5.442, -3.848], [0.0, 4.354, -3.848], [-1.539, 1.088, -3.848], [-1.539, 6.531, -2.309], [-3.079, 3.265, -2.309], [-4.618, 6.531, -2.309], [-3.079, 7.619, -2.309], [-1.539, 2.177, -2.309], [0.0, 3.265, -2.309], [-3.079, 4.354, -0.77], [-1.539, 5.442, -0.77], [-6.157, 4.354, -0.77], [-4.618, 5.442, -0.77], [0.0, 4.354, -0.77], [-1.539, 1.088, -0.77], [-1.539, 6.531, 0.77], [-3.079, 3.265, 0.77], [-4.618, 6.531, 0.77], [-3.079, 7.619, 0.77], [-1.539, 2.177, 0.77], [0.0, 3.265, 0.77], [-3.079, 4.354, 2.309], [-1.539, 5.442, 2.309], [-6.157, 4.354, 2.309], [-4.618, 5.442, 2.309], [0.0, 4.354, 2.309], [-1.539, 1.088, 2.309], [-1.539, 6.531, 3.848], [-3.079, 3.265, 3.848], [-4.618, 6.531, 3.848], [-3.079, 7.619, 3.848], [-1.539, 2.177, 3.848], [0.0, 3.265, 3.848], [-3.082, 4.355, 5.384], [-1.54, 5.437, 5.376], [-6.16, 4.35, 5.392], [-4.622, 5.44, 5.387], [0.0, 4.349, 5.401], [-1.541, 1.087, 5.392], [-1.538, 6.536, 6.896], [1.534, 2.169, 6.932], [-1.548, 2.174, 6.934], [-3.082, 3.267, 6.92], [-3.085, 7.612, 6.93], [-0.002, 3.255, 6.957], [-1.528, 5.408, 8.407], [-4.636, 5.419, 8.459], [-3.087, 4.348, 8.469], [-1.551, 1.076, 8.469], [-0.019, -0.017, 8.494], [0.006, 4.323, 8.524], [-1.554, 6.539, 9.877], [-4.607, 6.438, 10.042], [-3.109, 7.614, 10.021], [-3.066, 3.331, 10.028], [-1.577, 2.107, 10.058], [-0.01, 3.303, 10.154], [-1.512, 4.477, 11.59], [-4.62, 3.81, 11.815], [1.668, 4.187, 11.882], [0.036, 2.044, 12.316], [-2.724, 2.052, 12.851], [-3.354, 6.189, 12.847], [-0.228, 4.037, 14.189], [-5.752, 4.417, 14.274], [-2.962, 4.152, 14.605], [-1.492, 6.372, 14.899], [1.584, 2.517, 15.377], [-1.456, 1.516, 15.411], [-3.129, 2.754, 17.126], [-2.93, 5.618, 17.115], [-0.549, 4.126, 17.083], [-5.504, 4.256, 17.097], [-1.498, 1.489, 18.844], [1.582, 2.523, 18.832], [-1.495, 6.361, 19.435], [-3.036, 4.184, 19.532], [-0.334, 3.955, 19.912], [-5.737, 4.412, 19.919], [-2.654, 2.232, 21.465], [-3.429, 6.126, 21.47], [0.034, 2.01, 21.853], [1.586, 4.179, 21.975], [-1.495, 4.702, 22.524], [-4.578, 3.668, 22.516]]}}], "notes_on_the_results": {"notes": ["the search could add or remove atoms at the chemical potentials given, as if from a reservoir, and the interface energy includes what that gained; had the two crystals been their only source, with pure elements left over, the same cells would give 1.87 J/m², or less if those elements reacted in turn"]}, "run_times": ["structure search with the learned potential PET-MAD (116 atoms): 756 s on 16 vCPUs (AMD EPYC).", "r²SCAN relaxation in our DFT code (116 atoms): 210 s on 16 vCPUs (AMD EPYC).", "r²SCAN single point in our DFT code (116 atoms): 512 s on 16 vCPUs (AMD EPYC)."]}